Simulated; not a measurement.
{"formula": "Lu8Te", "space_group": "P-62m", "property": "Bader charges", "method": {"name": "r²SCAN, with Bader's analysis of the density", "program": "our DFT code", "known_error": "In our tests on over 100 crystals, our DFT code's and VASP's mean charges of an element differed by 0.01 e in the median, and by about 0.3 e at most, in perchlorates, where our DFT code's match a calculation with all the electrons."}, "notes": ["Sites are numbered by element in the order of the structure's list, and are given only where an element's atoms differ by 0.05 e or more.", "A Bader charge is not an oxidation state: in a salt it's usually smaller, and in an alloy it also counts how the atoms share the space.", "Our own script averages the atoms' charges, and gives any maximum of the density on a bond between two like atoms of a non-metal or metalloid to those atoms.", "Electrons between the atoms, as in an electride, count as an atom's unless the density has a maximum there.", "The values leave out spin–orbit coupling."], "values": {"mean_charges_e": {"Lu": 0.21, "Te": -1.66}, "charges_of_unlike_sites_e": {"Lu1": -0.37, "Lu2": 0.29, "Lu3": 0.5}, "mean_basin_volumes_Å3": {"Lu": 27.4, "Te": 36.4}}, "structure": {"cell": {"a": 8.947, "c": 3.688}, "sites": [["Lu", "2c", "1/3", "2/3", 0], ["Lu", "3f", 0.2772, 0, 0], ["Lu", "3g", 0.612, 0, 0.5], ["Te", "1b", 0, 0, 0.5]], "relaxed_in": "r²SCAN", "starting_structure": "a measured one from the Crystallography Open Database"}, "ground_state": {"method": "r²SCAN", "program": "our DFT code", "energy_above_hull_meV_per_atom": 0, "magnetic_order": "none"}, "run_times": {"this_property": ["Our DFT code, r²SCAN single point with Bader charges (9 atoms, 504 k-points): 1.8 min on 4 vCPUs (AMD EPYC)."]}}